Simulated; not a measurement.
{"step": "CH2CHCHO* + O* → CHCHCHO* + OH*", "face": "Cu(111)", "about": "Part of a network of reactions for the thermal atomic layer deposition of Cu on itself. The slab was cut from the crystal at rev-vdW-DF2's lattice (a = 3.608 Å), and is 6.2 Å thick, with its lowest 50% of atoms held. In rev-vdW-DF2's tests of this slab with Cl, CO and an adatom, a finer k-mesh than the energies' moved an energy of adsorption by up to 0.02 eV (1.4%), a wider cell (where the site was the same) by 0.03 eV (2.2%), and more held layers by 0.04 eV (3.0%), where the percentages are of those energies' mean size.", "method": "Plane-wave PAW DFT in our DFT code. rev-vdW-DF2 made the structures and vibrations, from starts that learned potentials proposed, and r²SCAN+rVV10, optB88-vdW and RPBE are single points on those structures. optB88-vdW is close kin to rev-vdW-DF2, so their agreement shows little, and RPBE has no dispersion, so it binds large fragments too weakly. A star marks what is adsorbed. Each fragment is alone in its cell on a clean face, where a film that grows is crowded and rough. Energies are electronic, with no zero-point energy unless they say so. The slab is Cu64, with its lowest 32 atoms held, in a cell of 0.90 nm² by 22.5 Å, with a dipole correction. Its k-mesh is 2×2 shifted for structures and 4×4 shifted for energies, which are extrapolated from a Gaussian smearing of 0.2 eV. Each energy had a search for lower electronic states. rev-vdW-DF2's also tested for a magnet, and the other methods have spin only where it found one. Wavenumbers are with the slab held still, so by the reduced mass the stretch of a bond to one of its atoms is too low, by up to about half where that atom is much the lighter. Reactants and products are each at their lowest found, and apart, from runs that aren't among those timed here. Atoms count as bonded within 1.22 times the sum of their covalent radii plus 0.1 Å, and hollows of different stacking aren't told apart.", "search": "The learned potential PET-MAD began 18 scans and 40 guesses with the bonds half made, and refined the lowest, which it also tried at 24 other places. Another learned potential climbed from 32 copies of the lowest tops. DFT tried 4 of the lowest paths, and a lower one may exist. Moves between sites and conformers are taken to be faster than the step. One calculator jumped between all these structures, which is the likely cause of any warning on its trajectory's energy.", "known_errors": ["Against 15 barriers of small molecules on Ru, Rh, Ir and NiAl, derived from measurements (three are those of functionals that match molecular beams, one of them RPBE), the mean absolute error was 0.41 eV (46% of the mean size) in rev-vdW-DF2, 0.50 (55%) in r²SCAN+rVV10, 0.35 (39%) in optB88-vdW and 0.16 (18%) in RPBE. On average rev-vdW-DF2 put the 7 from the gas 0.56 eV (77%) too low, the 5 splittings on the surface 0.29 eV (31%) too low and the 3 recombinations 0.28 eV (22%) too high. In rev-vdW-DF2, 29 differences between them of over 0.2 eV (0.87 on average) were 58% off, and 86% had the right sign. So rev-vdW-DF2 missed our pass mark (0.2 eV and 25%, with differences under 50% off and 85% right in sign). RPBE met it. Trends between faces are barely tested. No measured case had a halogen, a precursor or a large ligand, or was on Mo or a silicide.", "A random 162 steps were searched again on PET-MAD alone, about three times as hard and from another seed. In rev-vdW-DF2 its top was over 0.1 eV lower (about 14% of a typical barrier) in 24, and that much higher in 11. Only 10 of the lower ones were converged saddles that lead to the products, and those were at most 0.5 eV lower.", "As a test of the program alone, VASP made r²SCAN+rVV10 single points on the same structures for 1099 steps of smaller fragments without spin. Its barriers differed from our DFT code's by a mean 0.004 eV (0.6% of their mean size), and by at most 0.03."], "outcome": "The top is a saddle that was converged on DFT's forces, with a negative curvature along its mode. DFT relaxations from its two sides gave the structures before and after it. Those could stop at 0.05 eV/Å, so either may be a shelf and no true minimum.", "top_above_the_reactants_eV": {"rev-vdW-DF2": 1.01, "r²SCAN+rVV10": 1.11, "optB88-vdW": 1.06, "RPBE": 0.94, "range": "0.17 eV, 17% of their mean size (0.10 eV without RPBE)"}, "reaction_energy_eV": {"rev-vdW-DF2": -0.01, "r²SCAN+rVV10": 0.03, "optB88-vdW": 0.0, "RPBE": -0.19, "range": "0.22 eV, of values near zero (0.04 eV without RPBE)", "signs": "too near zero to tell"}, "rates": {"about": "By transition-state theory, at kT/h over the highest in free energy of the top and the two sides, with no tunnelling, diffusion or count of equivalent paths. Where two fragments meet, a constant is per site, and is to be multiplied by both coverages. The adsorbate's atoms vibrate harmonically on a rigid slab, with imaginary modes and those under 50 cm⁻¹ raised to that, which understates the entropy of what is loosely bound.", "°C": [200, 300, 400], "forward": {"rev-vdW-DF2_zero_point_change_to_the_top_eV": -0.16, "rev-vdW-DF2_prefactor_over_the_top_at_300_°C_per_s": "1.3e+13", "log10_rate_constant_per_s": {"rev-vdW-DF2": [4.0, 5.6, 6.8], "r²SCAN+rVV10": [2.9, 4.7, 6.0], "optB88-vdW": [3.4, 5.2, 6.4], "RPBE": [4.6, 6.2, 7.2], "range": [1.7, 1.5, 1.2], "range_without_RPBE": [1.1, 0.9, 0.8]}}, "backward": {"rev-vdW-DF2_zero_point_change_to_the_top_eV": -0.12, "rev-vdW-DF2_prefactor_over_the_top_at_300_°C_per_s": "3.7e+12", "log10_rate_constant_per_s": {"rev-vdW-DF2": [2.9, 4.6, 5.8], "r²SCAN+rVV10": [2.3, 4.1, 5.4], "optB88-vdW": [2.6, 4.3, 5.6], "RPBE": [1.8, 3.7, 5.0], "range": [1.1, 0.9, 0.8], "range_without_RPBE": [0.6, 0.5, 0.4]}}}, "in_rev-vdW-DF2": {"apart": {"CH2CHCHO*": "C to 1 Cu (×2); O to 2 Cu", "O*": "O to 3 Cu", "CHCHCHO*": "C to 3 Cu; O to 1 Cu", "OH*": "O to 3 Cu"}, "along_the_path": {"before": {"eV_against_the_top_on_the_structures_mesh": -0.99, "parting_C1–H3_Å": 1.09, "forming_H3–O9_Å": 2.65, "bonded": "C to 1 Cu (×2); O to 2 Cu; O to 3 Cu"}, "top": {"eV_against_the_top_on_the_structures_mesh": 0.0, "parting_C1–H3_Å": 1.44, "forming_H3–O9_Å": 1.25, "bonded": "C to 2 Cu; C to 1 Cu; O to 1 Cu; O to 2 Cu"}, "after": {"eV_against_the_top_on_the_structures_mesh": -0.89, "parting_C1–H3_Å": 3.02, "forming_H3–O9_Å": 0.98, "bonded": "C to 3 Cu; O to 1 Cu; O to 2 Cu"}}, "at_the_top": {"bonds_to_the_slab_Å": {"C1–Cu(s)": [2.08, 2.36], "C4–Cu(s)": [2.21], "O8–Cu(s)": [2.0], "O9–Cu(s)": [1.92, 1.93]}, "own_bonds_Å": {"C1–H2": 1.11, "C1–C4": 1.42, "C4–H5": 1.1, "C4–C6": 1.43, "C6–H7": 1.11, "C6–O8": 1.27, "H3–O9": 1.25}, "bader_charge_e": -1.34, "bader_charges_e": {"C1": -0.37, "H2": 0.02, "H3": 0.42, "C4": -0.11, "H5": 0.04, "C6": 0.76, "H7": 0.04, "O8": -1.12, "O9": -1.01}, "work_function_eV": {"clean": 5.02, "with_it": 4.76}, "d_band_centre_of_the_bonded_atoms_when_clean_eV": -2.44, "largest_move_of_a_slab_atom_Å": 0.17, "wavenumbers_cm-1": "1547i 75 81 124 157 258 270 317 342 393 401 496 695 753 868 909 960 1103 1154 1263 1303 1329 1385 1459 2909 2914 3026", "structure_Å": "C1 0.00 0.00 1.78; H2 -0.82 -0.67 2.12; H3 1.26 -0.70 1.74; C4 -0.16 1.31 2.32; H5 -1.06 1.55 2.90; C6 0.89 2.28 2.43; H7 0.68 3.16 3.07; O8 2.05 2.18 1.94; O9 2.26 -1.37 1.38; Cu(s) 0.73 -0.55 -0.08; Cu(s) -0.52 1.62 0.16; Cu(s) 2.19 1.65 0.01; Cu(s) 2.07 -2.83 0.13; Cu(s) 3.44 -0.55 0.11"}}, "run_times": ["a search for a fragment's poses with the learned potential PET-MAD (72 atoms): 563 s on 16 vCPUs (AMD EPYC).", "a search for a step's saddles with the learned potential PET-MAD (73 atoms): 1,352 s on 16 vCPUs (Intel Xeon).", "rev-vdW-DF2 search for a saddle and its ends in our DFT code, with the learned potential PET-MAD choosing the steps, 2 runs (73 atoms): 714 to 888 s each on 16 vCPUs (AMD EPYC, Intel Xeon).", "rev-vdW-DF2 relaxation of a slab in our DFT code (64 atoms): 33 s on 16 vCPUs (AMD EPYC).", "rev-vdW-DF2 single point on a slab in our DFT code, with a search for lower electronic states, 3 runs (64 to 73 atoms): 61 to 395 s each on 16 vCPUs (AMD EPYC, Intel Xeon).", "r²SCAN+rVV10 single point on a slab in our DFT code, with a search for lower electronic states, 2 runs (64 to 73 atoms): 156 to 187 s each on 16 vCPUs (AMD EPYC).", "optB88-vdW single point on a slab in our DFT code, with a search for lower electronic states, 2 runs (64 to 73 atoms): 51 to 124 s each on 16 vCPUs (AMD EPYC, Intel Xeon).", "RPBE single point on a slab in our DFT code, with a search for lower electronic states, 2 runs (64 to 73 atoms): 42 to 74 s each on 16 vCPUs (AMD EPYC).", "searches for saddles and their ends with a learned potential, and not DFT (73 atoms): 9 s on one shared H100.", "rev-vdW-DF2 force constants of an adsorbate by finite differences in our DFT code, 2 runs (73 atoms): 770 to 799 s each on 16 vCPUs (Intel Xeon)."]}